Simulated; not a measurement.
{"formula": "In5Ga6Sn", "space_group": "C2/m", "property": "optical response and colour of a metal", "method": {"name": "r²SCAN", "program": "dft", "known_error": "In our tests on 21 metals, its reflectance near 633 nm missed the measured one by 4 percentage points in the median, but by 19 to 28 in copper, TiN and AuAl₂, and in an earlier test by 38 in VN."}, "notes": ["The spectrum is that of independent particles, without local fields or spin–orbit coupling. The free electrons' damping isn't calculated, but taken as 0.1 eV. The transitions between bands are smeared by 0.1 eV, and their lifetimes, which would smooth peaks and dips, are left out.", "A reflectance is a flat surface's at normal incidence, and the colour is that of its mirror reflection in daylight. They and ε are means over polarisations. The film is free-standing and has that mean ε, and the sunlight is AM1.5G. The sphere is far smaller than the wavelength, and a value for a range is a mean over photon energy.", "The lowest plasmon is taken as the first energy at which ε₁ rises through zero with an ε₂ under 2, or under 5 if that zero is sharp. The strongest peak of energy loss can lie far higher. Over 8 eV ε₁ often grazes zero, so the plasmon can be many eV wide, and another zero could have counted. Its energy hasn't been tested against measurement.", "The remaining notes are on the crystal's structure and ground state.", "r²SCAN puts grey tin, the reference for Sn, about 0.1 eV per atom too far below white tin, the metal (against the real difference in Mehl et al., arXiv:2010.07168). So a metal's formation energy can be about 0.1 eV too high for each Sn atom, as our fit to measured intermetallics also finds, with a wide scatter. That changes its energy above the hull only where elemental Sn is a competing phase."], "values": {"unscreened_plasma_energy_of_free_electrons_eV": 9.33, "least_unscreened_plasma_energy_over_polarisations_eV": 8.81, "polarisation_of_plasmon_and_onset": "none, as they are those of the mean ε", "lowest_plasmon_eV": 12.29, "interband_onset_eV": null, "reflectance_percent": {"450 nm": 90, "550 nm": 89, "633 nm": 89, "650 nm": 88}, "permittivity_at_633_nm": {"ε1": -47, "ε2": 23}, "interband_ε2": {"0.5 eV": 120, "0.75 eV": 68, "1 eV": 54, "1.25 eV": 52, "1.5 eV": 38, "2 eV": 20, "3 eV": 5.6, "5 eV": 1.2}, "plasmonic_quality_−ε1/ε2_at_633_nm": 2.1, "colour_CIELAB": {"L*": 96, "a*": 0, "b*": 0, "C*": 0}, "sunlight_absorbed_by_an_opaque_piece_percent": 10, "daylight_through_a_10_nm_film_percent": 11, "width_of_hyperbolic_range_eV": 0.0, "absorption_of_a_small_sphere_in_water_um2_per_um3": {"400 to 700 nm": 3.3, "700 to 1350 nm": 1.0}, "mean_interband_ε2_from_800_to_2500_nm": 60}, "structure": {"cell": {"a": 9.584, "b": 12.911, "c": 4.983, "beta": 119.57}, "sites": [["In", "2a", 0, 0, 0], ["In", "4g", 0, 0.3335, 0], ["In", "4h", 0, 0.1675, 0.5], ["Ga", "4i", 0.2489, 0, 0.7483], ["Ga", "8j", 0.2492, 0.166, 0.2549], ["Sn", "2d", 0, 0.5, 0.5]], "relaxed_in": "r²SCAN", "starting_structure": "a calculated one from the Alexandria database"}, "ground_state": {"method": "r²SCAN", "program": "dft", "energy_above_hull_meV_per_atom": 122, "magnetic_order": "none"}, "notes_on_the_results": {"notes": ["The free electrons' plasma energy is 9.33 eV (9.7 nearly perpendicular to the bc plane, 9.5 along b and 8.8 at 7° from c). With the transitions between bands, the lowest plasmon lies at 12.29 eV, where the mean ε₁ rises through zero and ε₂, with the free electrons' part, is 0.08.", "The mean ε₂ of the transitions between bands is already over 1 at 0.3 eV, the lowest energy that is looked at, so no onset is given. A clear window, in which it stays under 1 just above the plasmon, is looked for only where the plasmon lies under 5 eV.", "At 633 nm, depending on the polarisation, the reflectance runs from 87 to 90%, a contrast of 3 points.", "The absorption of a small sphere of it in water has no strong, clear peak between 0.5 and 5 eV, but rises to 42 μm² per μm³ by 5 eV. The sphere's plasmon needs ε₁ near −3.5 and a small ε₂."]}, "run_times": {"this_property": ["r²SCAN single point with independent-particle optics (12 atoms, 288 k-points, 144-point k-mesh for the optics, 157 bands, k·p interpolation between the k-points): 99 s on 16 vCPUs (AMD EPYC)."]}}